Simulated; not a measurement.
{"formula": "Na4HgP2", "space_group": "R-3m", "property": "quasiparticle band gap", "method": {"name": "G₀W₀ from r²SCAN, without phonons or spin–orbit coupling, but for the values that name the coupling", "program": "dft", "known_error": "In our tests on 16 semiconductors with heavy atoms, none an oxide, G₀W₀ from r²SCAN missed the measured band gap by 0.2 eV on average without spin–orbit coupling, and by 0.13 with it."}, "notes": ["For the gap with spin–orbit coupling, each band edge is moved as the coupling moves it in r²SCAN.", "The DFT code gives the quasiparticle levels, and our own scripts extrapolate them in plane waves and k-points and interpolate them onto a denser mesh of k-points.", "Coordinates of k are in the reciprocal axes of the conventional cell."], "structure": {"cell": {"a": 4.949, "c": 25.442}, "sites": [["Na", "6c", 0, 0, 0.2066], ["Na", "6c", 0, 0, 0.4019], ["Hg", "3a", 0, 0, 0], ["P", "6c", 0, 0, 0.0937]], "relaxed_in": "r²SCAN+rVV10", "starting_structure": "a measured one from the Crystallography Open Database"}, "values": {"band_gap_eV": 2.11, "gap_type": "indirect", "valence_top_at": "zone-boundary point k = (0, 0, 1.5)", "conduction_bottom_at": "zone-boundary point k = (0.5, 0, 0.5)", "least_direct_gap_eV": 2.32, "least_direct_gap_at": "Γ", "numerical_error_eV": 0.07, "quasiparticle_weight_at_valence_top": 0.73, "quasiparticle_weight_at_conduction_bottom": 0.78, "gap_between_the_same_states_in_r²SCAN_eV": 1.22, "gap_between_the_same_states_with_bare_exchange_eV": 6.1, "band_gap_with_spin_orbit_eV": 2.06, "least_direct_gap_with_spin_orbit_eV": 2.3}, "ground_state": {"method": "r²SCAN+rVV10", "program": "dft", "energy_above_hull_meV_per_atom": 0, "band_gap_eV": 1.17, "band_gap_with_spin_orbit_eV": 1.11, "magnetic_order": "none"}, "notes_on_the_results": {"notes": ["G₀W₀ starts from r²SCAN without rVV10, whose gap on this structure is 1.22 eV.", "On 64 k-points, with the screening and the empty bands cut off at 100 eV, G₀W₀'s gap is an unconverged 1.94 eV. Extrapolating the mesh, from 32 and 64 points, changes that by +0.01 eV. Extrapolating the basis, by runs with harder PAW files and cutoffs of up to 260 eV on a coarser mesh, and by a remainder that is fitted to higher cutoffs in small cells, changes it by +0.16 eV. An edge lies between the mesh's points, where the correction is interpolated. The numerical error is about ±0.07 eV, mostly from the basis."]}, "run_times": {"this_property": ["G₀W₀@r²SCAN quasiparticle energies with their ground state, 6 runs (7 atoms): from 6 s (4 k-points, 442 bands, 100 eV screening cutoff) to 29 s (4 k-points, 1,746 bands, 260 eV screening cutoff) on 4 vCPUs (AMD EPYC), summing to 93 s.", "r²SCAN+rVV10 single point with band energies (7 atoms, 50 k-points, bands at 10 k-points): 4 s on 4 vCPUs (AMD EPYC).", "r²SCAN single point, 2 runs (7 atoms): 5 s (50 k-points) and 8 s (256 k-points) on 4 vCPUs (AMD EPYC).", "r²SCAN single point with band energies, 4 runs (7 atoms, 50 k-points): from 6 s (bands at 19 k-points) to 8 s (bands at 56 k-points) on 4 vCPUs (AMD EPYC), summing to 28 s.", "r²SCAN+SOC single point with band energies (7 atoms, 50 k-points, with a search for the band edges over many further k-points): 7 s on 16 vCPUs (AMD EPYC).", "Together these used 11 vCPU-minutes."]}}